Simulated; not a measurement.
{"material": "amorphous C₇₈Si₂₂ at 2.014 g/cm³", "nominal_atomic_percent": {"C": 78.0, "Si": 22.0}, "how_its_cells_were_made": "Learned potentials (NEPs) cooled 6 melts of about 100 atoms (starting temperature 3800 to 4200 K) at 34 to 540 K/ps, at the stated density. Of several coolings of each, the amorphous one of lowest energy was annealed by the learned potential PET-MAD. The amorphous ones were 5 from NEP89. VASP, in r²SCAN+rVV10 without spin, then relaxed each glass's atoms at 0 K. Springs hindered gas molecules from forming while it was hot. The density is an input. So fast a quench leaves far more dangling bonds than a real film has, and the composition may really crystallise or unmix.", "remarks": ["Some of these results are doubtful; see the notes after them."], "cells": 5, "density": {"method": "It's an input.", "g_per_cm3": 2.01}, "pressure": {"method": "The static pressure at that density, in r²SCAN+rVV10 by our DFT code.", "known_error": "It was within 1.5 GPa of VASP's in 19 films. It depends on the quench, and isn't a prediction of a deposited film's stress.", "gpa": -3.6}, "thermal_conductivity": {"method": "Calculated by the harmonic theory of Allen and Feldman, in r²SCAN+rVV10 without spin, by our plane-wave PAW DFT code. That relaxed each cell's atoms again at its volume, to 0.003 eV/Å, and found its force constants by perturbation theory, at 500 eV and the k-point (¼, ¼, ¼). They were interpolated to 4×4×4 wavevectors. The long-ranged forces of the Born charges are left out in every cell, where the filled and empty levels at that k-point, which may be a defect's, lie within 0.5 eV, and the levels there are smeared by 0.05 eV. A mode's diffusivity sums its couplings to the others by the heat flux, and we gave that sum's delta function a Gaussian's standard deviation of 2 to 2.1 meV, which is four spacings of the lower half of the modes. The modes have Bose–Einstein statistics, and the structure is frozen at every temperature. Anharmonicity, the long free paths of sound waves, any electrons' heat and a film's interfaces are left out.", "known_error": "It failed its check, and can read far too low. For 17 films of silicon nitride, silicon and carbon at room temperature, it gave a median 0.7 of the measured value, and 0.4 to 1.0 for eight in ten. It told them apart no better than one constant does. Hydrogenated silicon came out at a third of the measured value, and a bulk diamond-like carbon at under a tenth. Three carbon films read 0.8 to 1.5 at room temperature, and 0.4 to 0.9 at 100 K.", "numerical_tests": "In tests on ten networks' cells, more k-points moved the value at 300 K by 1% or less, and the Born charges' forces by up to 3%. Twice the atoms raised silicon's by 11%. VASP's force constants, with our own sum, agreed within about 1% in one cell.", "cautions": ["Some of these results are doubtful; see the notes after them."], "at_300_k_w_per_m_k": 1.03, "its_standard_error_over_the_cells": 0.04, "by_cell_at_300_k_w_per_m_k": {"1": 0.954, "2": 1.09, "3": 0.956, "4": 0.985, "5": 1.14}, "thermal_diffusivity_at_300_k_mm2_per_s": 0.641, "by_temperature_w_per_m_k": {"100 K": 0.389, "150 K": 0.615, "200 K": 0.791, "250 K": 0.925, "300 K": 1.03, "400 K": 1.16, "500 K": 1.25, "600 K": 1.3}, "notes_on_the_results": {"cautions": ["In cells 1, 2, 3 and 5, halving or doubling the Gaussian changes the value at 100 K by 11 to 14%."]}}, "minimum_thermal_conductivity": {"method": "Cahill and Pohl's formula, for comparison, with the speeds of sound from Voigt's averages of VASP's r²SCAN+rVV10 elastic constants. For those a learned potential proposed how the ions follow a strain.", "known_error": "For 17 films, the value at 300 K was a median 0.75 of the measured one, and 0.55 to 1.5 for eight in ten. It told them apart no better than one constant does.", "longitudinal_and_transverse_speeds_km_per_s": [9.65, 5.65], "at_300_k_w_per_m_k": 1.5, "at_high_temperature_w_per_m_k": 2.1}, "thermodynamics": {"method": "Our harmonic sums over the same r²SCAN+rVV10 modes of our DFT code, at constant volume.", "known_error": "They weren't checked against measurements. They leave out anharmonicity, expansion, the glass transition and the configurational entropy.", "heat_capacity_j_per_g_k": {"100 K": 0.202, "150 K": 0.37, "200 K": 0.53, "250 K": 0.671, "300 K": 0.795, "400 K": 0.991, "500 K": 1.13, "600 K": 1.24}, "vibrational_entropy_at_300_k_j_per_k_and_mole_of_atoms": 9.5, "zero_point_energy_mev_per_atom": 131.0}, "vibrations": {"method": "Our sums over the same harmonic r²SCAN+rVV10 modes and Allen–Feldman diffusivities of our DFT code, with the cells pooled. A participation ratio is 1 where all atoms share a mode's energy equally.", "known_error": "They weren't checked against measurements. In four cells of various glasses, VASP's wavenumbers agreed within about 5 cm⁻¹ (root mean square). So small a cell describes the lowest band poorly, and overstates a localised mode's participation ratio.", "columns": ["per cent of the modes", "their mean diffusivity in mm²/s", "per cent of the conductivity at 300 K", "their mean participation ratio at Γ"], "by_wavenumber_per_cm": {"0 to 200": [8.8, 1.112, 29.6, 0.31], "200 to 400": [19.8, 0.762, 40.0, 0.38], "400 to 600": [19.9, 0.499, 20.2, 0.39], "600 to 800": [16.9, 0.311, 7.2, 0.33], "800 to 1000": [9.7, 0.237, 1.9, 0.22], "1000 to 1200": [7.8, 0.199, 0.7, 0.2], "1200 to 1400": [9.6, 0.116, 0.3, 0.17], "1400 to 1600": [5.9, 0.044, 0.0, 0.09], "1600 to 1800": [0.7, 0.01, 0.0, 0.03], "1800 to 2000": [0.7, 0.0, 0.0, 0.02], "2000 to 2200": [0.3, 0.001, 0.0, 0.02]}}, "notes_on_the_results": {"remarks": ["1 of the 6 melts ended with crystallites or stacked layers, and is left out.", "The cells that count have small voids, as 2% of their volume lies over 2.5 Å from any atom."]}, "run_times": ["r²SCAN+rVV10 relaxation, perturbation theory and Allen–Feldman sums in our DFT code, 5 runs (100 atoms): 430 to 514 s each on 16 vCPUs (AMD EPYC)."]}